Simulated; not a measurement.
{"step": "Al(CH3)* → Al* + CH3*", "face": "Ni₂Al₃(10-11)", "about": "Part of a network of reactions for the thermal atomic layer deposition of Ni2Al3 on itself. The slab was cut from the crystal at rev-vdW-DF2's lattice (a = 4.023, c = 4.895 Å), and is 8.5 Å thick, with its lowest 56% of atoms held and Al outermost. In rev-vdW-DF2 it had the lowest surface energy of 27 endings of 9 low-index faces that aren't polar, each in its smallest cell, at chemical potentials midway between those of the film's equilibria with its two neighbouring solids. In rev-vdW-DF2's tests of this slab with Cl, CO and an adatom, a finer k-mesh than the energies' moved an energy of adsorption by up to 0.01 eV (0.9%), a wider cell (where the site was the same) by 0.01 eV (0.9%), and more held layers by 0.04 eV (2.9%), where the percentages are of those energies' mean size.", "method": "Plane-wave PAW DFT in our DFT code. rev-vdW-DF2 made the structures and vibrations, from starts that learned potentials proposed, and r²SCAN+rVV10, optB88-vdW and RPBE are single points on those structures. optB88-vdW is close kin to rev-vdW-DF2, so their agreement shows little, and RPBE has no dispersion, so it binds large fragments too weakly. A star marks what is adsorbed. Each fragment is alone in its cell on a clean face, where a film that grows is crowded and rough. Energies are electronic, with no zero-point energy unless they say so. The slab is Al60Ni30, with its lowest 50 atoms held, in a cell of 1.21 nm² by 25 Å, with a dipole correction. Its k-mesh is 2×2 shifted for structures and 3×3 for energies, which are extrapolated from a Gaussian smearing of 0.2 eV. Each energy had a search for lower electronic states. rev-vdW-DF2's also tested for a magnet, and the other methods have spin only where it found one. Wavenumbers are with the slab held still, so by the reduced mass the stretch of a bond to one of its atoms is too low, by up to about half where that atom is much the lighter. Reactants and products are each at their lowest found, and apart, from runs that aren't among those timed here. Atoms count as bonded within 1.22 times the sum of their covalent radii plus 0.1 Å, and hollows of different stacking aren't told apart.", "search": "The learned potential PET-MAD began 18 scans and 40 guesses with the bonds half made, and refined the lowest, which it also tried at 24 other places. Another learned potential climbed from 32 copies of the lowest tops. DFT tried 3 of the lowest paths, and a lower one may exist. Moves between sites and conformers are taken to be faster than the step. One calculator jumped between all these structures, which is the likely cause of any warning on its trajectory's energy.", "known_errors": ["Against 15 barriers of small molecules on Ru, Rh, Ir and NiAl, derived from measurements (three are those of functionals that match molecular beams, one of them RPBE), the mean absolute error was 0.41 eV (46% of the mean size) in rev-vdW-DF2, 0.50 (55%) in r²SCAN+rVV10, 0.35 (39%) in optB88-vdW and 0.16 (18%) in RPBE. On average rev-vdW-DF2 put the 7 from the gas 0.56 eV (77%) too low, the 5 splittings on the surface 0.29 eV (31%) too low and the 3 recombinations 0.28 eV (22%) too high. In rev-vdW-DF2, 29 differences between them of over 0.2 eV (0.87 on average) were 58% off, and 86% had the right sign. So rev-vdW-DF2 missed our pass mark (0.2 eV and 25%, with differences under 50% off and 85% right in sign). RPBE met it. Trends between faces are barely tested. No measured case had a halogen, a precursor or a large ligand, or was on Mo or a silicide.", "In all 26 whole reactions that were checked against tabulated enthalpies (of metal halides, carbonyls and RuO₄), all four methods put the way from the gaseous precursor to the film too far uphill, by a mean 1.6 to 1.9 eV a molecule (47% to 57% of the mean size). Their spread doesn't show this error, and how it's shared among the steps is unknown.", "A random 162 steps were searched again on PET-MAD alone, about three times as hard and from another seed. In rev-vdW-DF2 its top was over 0.1 eV lower (about 14% of a typical barrier) in 24, and that much higher in 11. Only 10 of the lower ones were converged saddles that lead to the products, and those were at most 0.5 eV lower.", "As a test of the program alone, VASP made r²SCAN+rVV10 single points on the same structures for 1099 steps of smaller fragments without spin. Its barriers differed from our DFT code's by a mean 0.004 eV (0.6% of their mean size), and by at most 0.03."], "outcome": "The top is a saddle that was converged on DFT's forces, with a negative curvature along its mode. DFT relaxations from its two sides gave the structures before and after it. Those could stop at 0.05 eV/Å, so either may be a shelf and no true minimum.", "top_above_the_reactants_eV": {"rev-vdW-DF2": 0.72, "r²SCAN+rVV10": 0.81, "optB88-vdW": 0.76, "RPBE": 0.93, "range": "0.21 eV, 26% of their mean size (0.09 eV without RPBE)"}, "reaction_energy_eV": {"rev-vdW-DF2": -0.22, "r²SCAN+rVV10": -0.18, "optB88-vdW": -0.22, "RPBE": -0.11, "range": "0.11 eV, 60% of their mean size (0.04 eV without RPBE)", "signs": "agree"}, "rates": {"about": "By transition-state theory, at kT/h over the highest in free energy of the top and the two sides, with no tunnelling, diffusion or count of equivalent paths. Where two fragments meet, a constant is per site, and is to be multiplied by both coverages. The adsorbate's atoms vibrate harmonically on a rigid slab, with imaginary modes and those under 50 cm⁻¹ raised to that, which understates the entropy of what is loosely bound.", "°C": [200, 300, 400], "forward": {"rev-vdW-DF2_zero_point_change_to_the_top_eV": -0.04, "rev-vdW-DF2_prefactor_over_the_top_at_300_°C_per_s": "7.8e+11", "log10_rate_constant_per_s": {"rev-vdW-DF2": [4.6, 5.9, 6.8], "r²SCAN+rVV10": [3.6, 5.1, 6.1], "optB88-vdW": [4.2, 5.5, 6.5], "RPBE": [2.3, 4.0, 5.2], "range": [2.3, 1.9, 1.6], "range_without_RPBE": [1.0, 0.8, 0.7]}}, "backward": {"rev-vdW-DF2_zero_point_change_to_the_top_eV": -0.02, "rev-vdW-DF2_prefactor_over_the_top_at_300_°C_per_s": "2.5e+12", "log10_rate_constant_per_s": {"rev-vdW-DF2": [2.7, 4.4, 5.6], "r²SCAN+rVV10": [2.1, 3.9, 5.2], "optB88-vdW": [2.2, 4.0, 5.2], "RPBE": [1.6, 3.5, 4.8], "range": [1.1, 0.9, 0.8], "range_without_RPBE": [0.6, 0.5, 0.4]}}}, "in_rev-vdW-DF2": {"apart": {"Al(CH3)*": "Al to 4 Al", "Al*": "Al to 4 Al", "CH3*": "C to 1 Al"}, "along_the_path": {"before": {"eV_against_the_top_on_the_structures_mesh": -0.01, "parting_Al1–C2_Å": 2.23, "bonded": "Al to 4 Al; C to 1 Al"}, "top": {"eV_against_the_top_on_the_structures_mesh": 0.0, "parting_Al1–C2_Å": 2.46, "bonded": "Al to 4 Al; C to 1 Al"}, "after": {"eV_against_the_top_on_the_structures_mesh": -0.06, "parting_Al1–C2_Å": 3.13, "bonded": "Al to 4 Al; C to 1 Al"}}, "at_the_top": {"bonds_to_the_slab_Å": {"Al1–Al(s)": [2.62, 2.69, 2.69, 2.72], "C2–Al(s)": [2.12]}, "own_bonds_Å": {"Al1–C2": 2.46, "C2–H3": 1.11, "C2–H4": 1.1, "C2–H5": 1.11}, "bader_charge_e": -0.61, "bader_charges_e": {"Al1": 0.19, "C2": -0.81, "H3": 0.01, "H4": 0.01, "H5": -0.01}, "work_function_eV": {"clean": 3.87, "with_it": 3.9}, "largest_move_of_a_slab_atom_Å": 0.27, "wavenumbers_cm-1": "33i 116 140 163 176 208 375 527 642 1164 1367 1385 2860 2914 2993", "structure_Å": "Al1 0.00 0.00 1.81; C2 -2.11 1.17 2.28; H3 -2.82 2.02 2.26; H4 -2.66 0.27 2.62; H5 -1.39 1.46 3.08; Al(s) 0.97 1.82 0.07; Al(s) -1.08 -1.73 0.16; Al(s) -1.77 1.23 0.20; Al(s) 1.87 -0.77 -0.01"}}, "run_times": ["a search for a fragment's poses with the learned potential PET-MAD (95 atoms): 262 s on 16 vCPUs (AMD EPYC).", "a search for a step's saddles with the learned potential PET-MAD (95 atoms): 1,165 s on 16 vCPUs (Intel Xeon).", "rev-vdW-DF2 search for a saddle and its ends in our DFT code, with the learned potential PET-MAD choosing the steps (95 atoms): 815 s on 16 vCPUs (AMD EPYC).", "rev-vdW-DF2 relaxation of a slab in our DFT code (90 atoms): 31 s on 16 vCPUs (AMD EPYC).", "rev-vdW-DF2 single point on a slab in our DFT code, with a search for lower electronic states, 3 runs (90 to 95 atoms): 43 to 655 s each on 16 vCPUs (Intel Xeon).", "r²SCAN+rVV10 single point on a slab in our DFT code, with a search for lower electronic states, 2 runs (90 to 95 atoms): 135 to 183 s each on 16 vCPUs (AMD EPYC).", "optB88-vdW single point on a slab in our DFT code, with a search for lower electronic states, 2 runs (90 to 95 atoms): 32 to 46 s each on 16 vCPUs (AMD EPYC).", "RPBE single point on a slab in our DFT code, with a search for lower electronic states, 2 runs (90 to 95 atoms): 42 to 78 s each on 16 vCPUs (AMD EPYC, Intel Xeon).", "searches for saddles and their ends with a learned potential, and not DFT (95 atoms): 18 s on one shared H100.", "rev-vdW-DF2 force constants of an adsorbate by finite differences in our DFT code (95 atoms): 421 s on 16 vCPUs (AMD EPYC)."]}